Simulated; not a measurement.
{"formula": "Nb6PtGe", "space_group": "Pm-3", "property": "electric field gradients and quadrupole couplings", "method": {"name": "r²SCAN", "program": "dft", "known_error": "In our tests on 74 crystals, none a known magnet or with a U, 83 quadrupole couplings lay typically 10% from the measured ones, but small ones can be far off, and in four salts with nearly degenerate d orbitals Fe's Mössbauer splittings were mostly 1.6 to 3 times too large."}, "notes": ["The gradients are for atoms at rest. Vzz is the tensor's principal value of largest size. A coupling is the size of eQVzz/h, for the isotope's tabulated quadrupole moment Q (Stone, IAEA, INDC(NDS)-0833, 2021).", "Spin–orbit coupling is left out, which can move the gradients at and beside Pt. In our tests it moved some heavy elements' by next to nothing, and Bi's in Bi₂Se₃ by over half.", "The gradients are those of the magnetic state, whose order, uneven filling of the orbitals or slight distortion can give a site a gradient or an asymmetry that the structure's symmetry forbids. Where it makes a site's atoms differ, the largest is given. An NQR line leaves out the hyperfine field of that order, which would split it."], "caution": "Some of these results are doubtful; see the notes after them.", "values": {"sites": {"Nb": {"Vzz_1e21_V_per_m2": -7.14, "asymmetry": 0.85, "Vzz_axis": "along ⟨100⟩", "isotope": "93Nb", "quadrupole_coupling_size_MHz": 55.3, "highest_NQR_line_MHz": 8.65}, "Pt": {"Vzz_1e21_V_per_m2": 0.0}, "Ge": {"Vzz_1e21_V_per_m2": 0.0}}}, "structure": {"cell": {"a": 5.161}, "sites": [["Nb", "6f", 0.2485, 0, 0.5], ["Pt", "1a", 0, 0, 0], ["Ge", "1b", 0.5, 0.5, 0.5]], "relaxed_in": "r²SCAN", "starting_structure": "a calculated one from the Materials Project"}, "ground_state": {"method": "r²SCAN", "program": "dft", "energy_above_hull_meV_per_atom": 63, "magnetic_order": "ferromagnetic", "kind_of_order_is_decided_in_this_method": false}, "notes_on_the_results": {"notes": ["By Löwdin's projections, Nb's d orbitals hold 4.35 electrons, and dxy + dx²−y² − (dxz + dyz)/2 − dz² is +0.14, with z along the axis of Vzz. These counts move charge from anions to cations, so they compare only between sites with like neighbours, and to about 0.03 electron. A positive imbalance makes Vzz more positive, but uneven p orbitals, which aren't counted, often outweigh it.", "Where the asymmetry is near 1, Vzz's sign and axis say little.", "The remaining notes are on the crystal's structure and ground state.", "The magnetic order is undecided, since the lowest states are too close to rank with confidence. DFT often gives a metal weak moments that the real one lacks, so this one's may not be real."]}, "run_times": {"this_property": ["r²SCAN single point with electric field gradients, 2 runs (8 atoms, spin-polarised): 20 s (1,372 k-points) and 37 s (2,662 k-points) on 16 vCPUs (AMD EPYC).", "r²SCAN single point (8 atoms, 686 k-points, spin-polarised): 50 s on 4 vCPUs (AMD EPYC).", "Together these used 19 vCPU-minutes."]}}